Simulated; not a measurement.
{"formula": "MgZr2Pt9", "space_group": "P4/mmm", "property": "relaxed structure and formation energy", "method": {"name": "r²SCAN", "program": "our DFT code", "known_error": "On alloys and other crystals with few anions or none in our tests, it missed measured formation enthalpies by 0.05 eV per atom and volumes by 1.5% on average. Its competing phases and elements may have used any of our builds. Put on one zero, their energies agreed within 0.13 meV per atom in nine of ten, but about one magnetic run in fifty ended in another state."}, "notes": ["A learned potential took the relaxation's first steps, and DFT finished it. No distortion of lower symmetry was looked for, except any that an order of spins or orbitals brings, so the crystal may be unstable against one.", "The values with spin–orbit coupling rest on a further run, with no atom moved. All the others leave it out. In our tests on six compounds, our DFT code and VASP differed by 0.01 eV per atom on average in the coupling's effect on the formation energy.", "The hull is built from a list of measured and predicted phases of these elements, in the same method. Most of those were relaxed by a learned potential and then loosely by DFT, which in a few left the potential's cell as it was.", "In our tests the cohesive energies of 22 transition metals missed by 0.4 eV per atom on average, and a compound carries its elements' errors in proportion.", "The states at the Fermi level are averaged over about 0.1 eV.", "A label such as Pt1 counts that element's sites, in the structure's order.", "The formation energy is relative to hcp Mg, ω-Zr (lower in r²SCAN than its usual form) and fcc Pt.", "Our list of phases has no other structure of this formula, so none was compared."], "structure": {"cell": {"a": 3.997, "c": 11.932}, "sites": [["Mg", "1a", 0, 0, 0], ["Zr", "2g", 0, 0, 0.327], ["Pt", "1c", 0.5, 0.5, 0], ["Pt", "2e", 0, 0.5, 0.5], ["Pt", "2h", 0.5, 0.5, 0.3322], ["Pt", "4i", 0, 0.5, 0.1639]], "relaxed_in": "r²SCAN", "before_relaxation": {"source": "a calculated one from the Alexandria database", "space_group": "P4/mmm", "cell": {"a": 4.028, "c": 12.036}, "sites": [["Mg", "1a", 0, 0, 0], ["Zr", "2g", 0, 0, 0.3273], ["Pt", "1c", 0.5, 0.5, 0], ["Pt", "2e", 0, 0.5, 0.5], ["Pt", "2h", 0.5, 0.5, 0.3325], ["Pt", "4i", 0, 0.5, 0.1642]]}}, "values": {"formation_energy_eV_per_atom": -0.978, "energy_above_hull_meV_per_atom": 0, "cohesive_energy_eV_per_atom": 6.33, "band_gap_eV": 0.0, "states_at_fermi_level_per_eV_per_atom": 0.54, "unenhanced_sommerfeld_coefficient_mJ_per_K2_per_mol_of_atoms": 1.26, "density_g_per_cm3": 17.09, "volume_Å3_per_atom": 15.89, "magnetic_order": "none", "formation_energy_with_spin_orbit_eV_per_atom": -0.947, "band_gap_with_spin_orbit_eV": 0.0, "states_at_fermi_level_with_spin_orbit_per_eV_per_atom": 0.57, "dimensions_of_bonding": 3, "is_polar": false, "nearest_neighbours_Å": {"Zr–Pt": 2.79, "Mg–Pt": 2.8, "Pt–Pt": 2.8}, "neighbours": {"Mg": "12 Pt (8 at 2.80 and 4 at 2.83 Å) [cuboctahedron]", "Zr": "12 Pt (4 at 2.79, 4 at 2.83 and 4 at 2.87 Å) [cuboctahedron]", "Pt1": "8 Pt at 2.80 Å and 4 Mg at 2.83 Å [cuboctahedron]", "Pt2": "8 Pt at 2.83 Å and 4 Zr at 2.87 Å [cuboctahedron]", "Pt3": "4 Zr at 2.83 Å and 8 Pt at 2.83 Å [cuboctahedron]", "Pt4": "2 Zr at 2.79 Å, 2 Mg at 2.80 Å and 8 Pt (2 at 2.80 and 6 at 2.83 Å) [cuboctahedron]"}, "shortest_distances_of_other_pairs_Å": {"Mg–Zr": 3.9, "Mg–Mg": 4.0, "Zr–Zr": 4.0}, "lowest_mixture_of_other_formulas": [{"formula": "MgZrPt6", "space_group": "P4/mmm", "share_of_atoms": 0.667, "formation_energy_eV_per_atom": -0.904, "structure_is_from": "Alexandria"}, {"formula": "ZrPt3", "space_group": "P6_3/mmc", "share_of_atoms": 0.333, "formation_energy_eV_per_atom": -1.119, "structure_is_from": "the Materials Project"}], "energy_above_that_mixture_meV_per_atom": -3}, "notes_on_the_results": {"notes": ["The relaxed crystal is itself among the listed phases, one from Alexandria.", "No lower state came from starting with parallel or opposed spins."]}, "run_times": {"relaxation_and_ground_state": ["The learned potential PET-MAD, first guess at the structure, which DFT may not use (12 atoms): 8 s on 4 vCPUs (AMD EPYC).", "Our DFT code, r²SCAN single point, 10 runs (12 atoms): from 10 s (243 k-points, light settings) to 31 s (243 k-points, spin-polarised, light settings) on 4 vCPUs (AMD EPYC), summing to 3.0 min.", "Our DFT code, r²SCAN single point, 2 runs (spin-polarised, light settings): 10 s (12 atoms, 243 k-points) and 16 s (24 atoms, 98 k-points) on 16 vCPUs (AMD EPYC).", "Our DFT code, r²SCAN relaxation (12 atoms, 196 k-points, 5 steps): 10 s on 16 vCPUs (AMD EPYC).", "Our DFT code, r²SCAN single point with band energies (12 atoms, 256 k-points, bands at 126 k-points): 11 s on 16 vCPUs (AMD EPYC).", "Our DFT code, r²SCAN single point with density of states (12 atoms, 150 k-points, 1,200-point k-mesh for the density of states): 11 s on 16 vCPUs (AMD EPYC).", "Our DFT code, r²SCAN+SOC single point with density of states (12 atoms, 150 k-points, 1,200-point k-mesh for the density of states): 33 s on 16 vCPUs (AMD EPYC).", "Together these used 37 vCPU-minutes."]}}